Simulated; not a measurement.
{"formula": "La2Zn3In3", "space_group": "Pmmm", "property": "orbital make-up of the electronic states", "method": {"name": "r²SCAN, with Löwdin's projections of the states", "program": "our DFT code", "known_error": "In our tests on 61 crystals, our DFT code and VASP agreed within 0.05 eV on a centre and 1 point on a share nine times in ten, but another choice of orbitals often changes a share by 10 to 60% of itself, and typically moves a centre by 0.1 eV, or by 0.3 for an early metal's d and 0.7 for a metal's p."}, "notes": ["Our DFT code projects the states on free atoms' orbitals, made orthogonal by Löwdin's method, and our own script averages over energy, so counts and shares are approximate.", "A shell's centre is the mean energy of the middle 80% of its filled states, over all its element's atoms, and its marks are the means around their 10% and 90% points. Its count includes its share of the bonds, so a formally empty shell has one too.", "In our tests against measurement (in arXiv:1505.05245 and arXiv:2007.11150), r²SCAN put the d states of Zn and Cd 1.6 to 3.2 eV too high.", "Energies are from the Fermi level, and states are counted down to −12 eV, or −17 for La 5d, Zn 3d, In 5s and In 5p. A shell may have gaps between its marks, so its centre is a mean and needn't be a level. Weight in a distant band can pull a mark far out, and the centre too.", "Densities of states are of both spins, and are converged to about 5%, except beside narrow peaks and in dips. Those at the Fermi level are averaged over about 0.1 eV, so beside a steep edge they take in its tail.", "The rest of the states lies in shells that aren't named, such as most elements' outer s, or in no orbital, as between the atoms. Most metals' empty p shells aren't projected on, so their neighbours' counts and shares take in part of that weight.", "The d shell of La is wide enough to take in part of the neighbours' states, so its weight in the filled states and at the Fermi level can be too high.", "The f shell of La is empty in the free atom, so its count is mixed in from other states, and its weight in the filled states and at the Fermi level depends much on the projection.", "These states are calculated without spin–orbit coupling, which would split In 5p."], "structure": {"cell": {"a": 4.658, "b": 4.463, "c": 9.448}, "sites": [["La", "2q", 0, 0, 0.2434], ["Zn", "1e", 0, 0.5, 0], ["Zn", "2t", 0.5, 0.5, 0.2711], ["In", "1b", 0.5, 0, 0], ["In", "1d", 0.5, 0, 0.5], ["In", "1g", 0, 0.5, 0.5]], "relaxed_in": "r²SCAN", "starting_structure": "a guess, made by putting other elements into a known structure and scaling its cell"}, "values": {"filled_shells": {"La 5d": {"electrons_per_atom": 2.8, "centre_eV": -1.79, "lower_mark_eV": -5.3, "upper_mark_eV": -0.3}, "La 4f": {"electrons_per_atom": 0.1, "centre_eV": -1.34, "lower_mark_eV": -4.5, "upper_mark_eV": -0.1}, "Zn 3d": {"electrons_per_atom": 10.0, "centre_eV": -7.16, "lower_mark_eV": -7.3, "upper_mark_eV": -7.1}, "In 5s": {"electrons_per_atom": 1.3, "centre_eV": -5.11, "lower_mark_eV": -7.5, "upper_mark_eV": -2.4}, "In 5p": {"electrons_per_atom": 2.2, "centre_eV": -2.27, "lower_mark_eV": -6.3, "upper_mark_eV": -0.4}}, "states_at_the_fermi_level_per_eV_per_atom": 0.51, "mean_states_per_eV_per_atom_in_ranges_from_the_fermi_level": {"−1.5 to 0 eV": 0.63, "−0.3 to 0 eV": 0.54, "0 to 0.3 eV": 0.45, "0 to 1.5 eV": 0.51}, "shares_at_the_fermi_level_percent": {"La 5d": 47, "In 5p": 32, "La 4f": 4, "In 5s": 2, "Zn 3d": 1, "the rest": 15}, "states_at_the_fermi_level_per_eV_per_atom_of_its_element": {"La 5d": 0.97, "La 4f": 0.078, "Zn 3d": 0.009, "In 5s": 0.024, "In 5p": 0.43}}, "ground_state": {"method": "r²SCAN", "program": "our DFT code", "energy_above_hull_meV_per_atom": 200, "magnetic_order": "none"}, "notes_on_the_results": {"notes": ["Within 1.5 eV of the Fermi level the density of states, per eV and atom and averaged over about 0.1 eV, is highest (1.18) at −0.75 eV. It stays above half of that from −1.03 to −0.48 eV. Within 1.5 eV of the Fermi level it is lowest (0.38) at +1.00 eV."]}, "run_times": {"this_property": ["Our DFT code, r²SCAN single point with density of states (8 atoms, 256 k-points, 1,470-point k-mesh for the density of states): 25 s on 16 vCPUs (AMD EPYC)."]}}